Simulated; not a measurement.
{"formula": "BaPtAu3", "space_group": "P6_3/mmc", "property": "orbital make-up of the electronic states", "method": {"name": "r²SCAN, with Löwdin's projections of the states", "program": "our DFT code", "known_error": "In our tests on 61 crystals, our DFT code and VASP agreed within 0.05 eV on a centre and 1 point on a share nine times in ten, but another choice of orbitals often changes a share by 10 to 60% of itself, and typically moves a centre by 0.1 eV, or by 0.3 for an early metal's d and 0.7 for a metal's p."}, "notes": ["Our DFT code projects the states on free atoms' orbitals, made orthogonal by Löwdin's method, and our own script averages over energy, so counts and shares are approximate.", "A shell's centre is the mean energy of the middle 80% of its filled states, over all its element's atoms, and its marks are the means around their 10% and 90% points. Its count includes its share of the bonds, so a formally empty shell has one too.", "Energies are from the Fermi level, and states are counted down to −12 eV, or −17 for Ba 5p. A shell may have gaps between its marks, so its centre is a mean and needn't be a level. Weight in a distant band can pull a mark far out, and the centre too.", "Densities of states are of both spins, and are converged to about 5%, except beside narrow peaks and in dips. Those at the Fermi level are averaged over about 0.1 eV, so beside a steep edge they take in its tail.", "The empty d shell of Ba is projected on for the shares, and not for the counts.", "The d shell of Ba is wide enough to take in part of the neighbours' states, so its weight at the Fermi level can be too high.", "These states are calculated without spin–orbit coupling, which would split Au 5d, Ba 5p and Pt 5d."], "caution": "Some of these results are doubtful; see the notes after them.", "values": {"filled_shells": {"Ba 5p": {"electrons_per_atom": 6.0, "centre_eV": -13.66, "lower_mark_eV": -13.8, "upper_mark_eV": -13.0}, "Pt 5d": {"electrons_per_atom": 9.2, "centre_eV": -2.65, "lower_mark_eV": -5.2, "upper_mark_eV": -1.1}, "Au 5d": {"electrons_per_atom": 9.8, "centre_eV": -4.34, "lower_mark_eV": -5.6, "upper_mark_eV": -2.7}}, "states_at_the_fermi_level_per_eV_per_atom": 0.31, "mean_states_per_eV_per_atom_in_ranges_from_the_fermi_level": {"−1.5 to 0 eV": 0.47, "−0.3 to 0 eV": 0.3, "0 to 0.3 eV": 0.33, "0 to 1.5 eV": 0.42}, "shares_at_the_fermi_level_percent": {"Pt 5d": 28, "Ba 5d": 16, "Au 5d": 16, "the rest": 40}, "states_at_the_fermi_level_per_eV_per_atom_of_its_element": {"Ba 5d": 0.25, "Pt 5d": 0.43, "Au 5d": 0.083}}, "structure": {"cell": {"a": 6.725, "c": 5.926}, "sites": [["Ba", "2c", "1/3", "2/3", 0.25], ["Pt", "2a", 0, 0, 0], ["Au", "6h", 0.8038, 0.6076, 0.25]], "relaxed_in": "r²SCAN", "starting_structure": "a calculated one from the Alexandria database"}, "ground_state": {"method": "r²SCAN", "program": "our DFT code", "energy_above_hull_meV_per_atom": 60, "magnetic_order": "none"}, "notes_on_the_results": {"notes": ["Within 1.5 eV of the Fermi level the density of states, per eV and atom and averaged over about 0.1 eV, is highest (1.58) at the lower end of that range. Within 1.5 eV of the Fermi level it is lowest (0.16) at −0.80 eV.", "The rest of the states lies in shells that aren't named, such as most elements' outer s, or in no orbital, as between the atoms. At the Fermi level it is so large that the named shells are a poor description. Most metals' empty p shells aren't projected on, so their neighbours' counts and shares take in part of that weight."]}, "run_times": {"this_property": ["Our DFT code, r²SCAN single point with density of states, 2 runs (10 atoms, 6×6×6 k-mesh, 11×11×11 k-mesh for the density of states): 20 to 21 s each on 16 vCPUs (Intel Xeon).", "Of these, the runs added for the analysis of the shells (methods run: r²SCAN) used 5.6 vCPU-minutes.", "Of these, the runs added for the analysis of the Fermi level (methods run: r²SCAN) used 5.3 vCPU-minutes.", "A calculation may also rest on runs that weren't added for it."]}}